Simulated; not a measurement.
{"property": "capture of carriers at a defect's level", "host": "monoclinic HfO₂", "formula": "HfO2", "space_group": "P2_1/c", "defect": "Nb on a site of Hf next to Si on a site of Hf", "symbol": "Nb_Hf–Si_Hf", "level": "(-1/-2)", "method": "Every value is calculated by DFT, and not measured, in our plane-wave PAW DFT code. Each is under its method's name: the screened hybrid HSE06; DD-r²SCAN, which is r²SCAN with a share of 1/ε∞ = 0.22 of unscreened exact exchange; the middle-range hybrid HISS; or plain r²SCAN, whose gap is too narrow. The cell has 144 sites, on r²SCAN's lattice, with one mean-value k-point and smooth cutoffs centred on 510 eV (HSE06 and HISS) and 540 eV (DD-r²SCAN and r²SCAN). Each charge's start came from a search of many sites, shapes and spins in r²SCAN and HSE06, on an earlier build. HSE06 relaxed those starts. To find two states that a downhill path joins, one charge's structure is then given the other charge and relaxed. Each method relaxed both states at those spins, and followed each along the line through the minima, with closed shells kept unpolarised. Lower electronic states were searched for at both minima's structures, and not at the other points. The points take a looser SCF tolerance than the default, which moved a test's energy by under 0.2 meV. Where the carrier leaves its orbital on the defect, the difference of the two curves is extended as a straight line. Levels have Kumagai and Oba's correction (Phys. Rev. B 89, 195205), and count from that method's own band edges. The ions beyond the cell are added, as a second vibration that a point charge displaces, to the relaxation energies, Huang–Rhys factors, light, barriers and cross-sections. Cross-sections follow Alkauskas, Yan and Van de Walle (Phys. Rev. B 90, 075202), on each method's anharmonic curves. All take HSE06's electron–phonon coupling with the bands within 26 meV of the edge, uncorrected for the cell's charge, and a point charge's Sommerfeld factor at HSE06's harmonic mean mass. That analysis is by our own code. There is no spin–orbit coupling, dispersion term, vibrational entropy or narrowing of the gap by vibrations.", "lab_check": {"result": "This kind missed most of the marks that were set before it was compared with measurements. Only its levels passed. The figures are HSE06's, mostly for Si, Ge and GaN, and no gate oxide or silicon nitride was checked.", "levels": "Passed in HSE06 and DD-r²SCAN, and missed in the other two. 55 of 57 were found, and missed by 0.13 eV on average (10% of the gap), and by up to 0.67. DD-r²SCAN's missed by 0.13, HISS's by 0.18 and r²SCAN's by 0.28. Differences within a host missed by 0.14 eV, which is 90% of their mean size, though those over 0.2 eV had the right sign in 93% of pairs. The only three in oxides (Ga₂O₃ and ZnO) were all about 0.4 eV too shallow (34 to 71% of their depth). HSE06's gaps of GaN and AlN are 8% too narrow, and the other hybrids' 5 to 16% too wide. Oxides' gaps may be further off.", "relaxation_energies": "Missed. 20 were too large by 0.17 eV on average (53% of the measured mean), as an offset and not a factor, and the other hybrids' were larger still. In GaN about 0.07 eV of that comes from how the measured ones are defined. Changes within a host were good to 28%, and those over 0.1 eV had the right sign in 96% of pairs. Ten phonon energies were 37% too low, largely as they leave out the ions beyond the cell.", "light": "Missed. All 16 energies were too low, by 0.45 eV on average (17%; DD-r²SCAN's missed by 12% and HISS's by 11%) and by up to 1.3 in ZnO, though changes over 0.2 eV within a host all had the right sign. Ten widths in GaN were within 11% on average, but their order was unreliable.", "cross_sections": "Missed badly. 30 of 44 got a value. The 16 that release under three times their relaxation energy were off by a median factor of 10, and by up to 10⁵. The other 14 were off by a median factor of about 6,000, and by up to 10¹⁰ or more, nearly all too low, as were all 7 at attractive centres.", "barriers": "Missed. The cross-sections' own had a value for only 11, which missed by 0.02 eV on average, or as much as their size. Of the 16 classical barriers on the curves, 8 were under 0.1 eV, and the rest were 0.12 to 2.3 eV. So a high barrier or a small cross-section here doesn't show that the real capture is slow."}, "known_error": "A random sample, of 69 levels of 25 defects, was repeated in HSE06 in a cell about twice as large, at one k-point. In gaps over 2 eV the levels moved by 0.3% of the gap on average, the relaxation energies by 1.5% of their mean and the barriers by 5% of theirs. In narrower gaps those were 1.3%, 7% and 27%, the last mostly in a few cases. Cross-sections typically moved under twofold, but at worst by over 10⁵ (in Ge). By the later, fuller set of those repeats, about one in nine distances between the minima, and one in seven Huang–Rhys factors, moved by 10% or more. Searching 26 crossings in all coordinates changed their barriers by about 20% of their mean, and lowered 5 by over 0.1 eV. In a small cell, VASP's HSE06 repeated 172 sums of the two relaxation energies to 0.3% of their mean in the wider gaps, and to 0.5% in the narrower. In one more it ended in another electronic state, and was 55% higher. A barrier that rests on an extended curve is rough. Searching 61 defects again, with three times the random moves, found a lower state at 7 of their 183 stable charges (4%).", "definitions": "Q is the mass-weighted distance along the straight line from the higher charge's minimum (x = 0) to the lower's (x = 1). A charge's relaxation energy is its energy at the other's structure above its own minimum. Its phonon energy is from the cell's curvature along Q about that minimum, and its Huang–Rhys factor counts the phonons in its relaxation. A barrier on the curves is the least classical energy at which the two states meet, with the carrier at its band's edge. Tunnelling or a crossing off the line can make a real activation energy far lower, and a repulsive centre's field adds to it. Marcus's is (released − λ)²/4λ, for the mean relaxation energy λ, where the two are within twofold. A capture is inverted if it releases more than the final charge's relaxation energy. Light's energies are vertical ones, between the level and that band's edge. They're given where they lie in the gap and both charges keep the carrier on the defect, and don't show that it glows. A width is at half height, for a Gaussian. It takes one vibration along the line for all those in the cell, and so is narrower than they would give wherever soft and stiff ones both take part. A cross-section is for direct capture by many phonons alone, into one final structure, and is the coefficient over √(3kT/m), with the density-of-states mass. It leaves out capture through excited or hydrogen-like states, other vibrations, Auger capture and light, so a real one can be far larger. The carrier is taken to be in its band, though many oxides trap holes by themselves. A host's atom between the sites, with an empty site beside it, has sometimes just swung aside by about 1 Å, with its bonds whole. A small v is a vacancy.", "notes_with_values_in_HSE06_unless_they_name_another_method": ["In this host HSE06 traps a hole with no defect, about 0.11 eV from its band's edge. So a defect binds one only by as much as its level is deeper than that.", "Some of these results are doubtful; see the notes after them."], "band_gap_eV": {"HSE06": 5.72, "DD-r²SCAN": 6.58, "HISS": 6.58, "r²SCAN": 4.59}, "level_above_valence_band_eV": {"HSE06": 5.45, "DD-r²SCAN": 6.05, "HISS": 6.31, "r²SCAN": 4.57}, "distance_between_the_minima_u½Å": {"HSE06": 2.45, "DD-r²SCAN": 2.54, "HISS": 2.59, "r²SCAN": 2.17}, "longest_move_of_an_atom_Å": {"HSE06": 0.13, "DD-r²SCAN": 0.14, "HISS": 0.14, "r²SCAN": 0.11}, "part_of_each_relaxation_energy_from_ions_beyond_the_cell_eV": 0.28, "states": [{"charge": -1, "net_spin_μB": 2, "structure_in_HSE06": "One Nb lies on a 7-fold site of Hf, with 7 O at 2.10 to 2.31 Å. One Si lies 0.56 Å from a 7-fold site of Hf, with 5 O at 1.69 to 1.85 Å. Those two atoms are 3.26 Å apart.", "relaxation_energy_eV": {"HSE06": 0.89, "DD-r²SCAN": 0.97, "HISS": 1.03, "r²SCAN": 0.75}, "phonon_energy_meV": {"HSE06": 29, "DD-r²SCAN": 30, "HISS": 31, "r²SCAN": 29}, "Huang_Rhys_factor": {"HSE06": 24.0, "DD-r²SCAN": 26.0, "HISS": 28.0, "r²SCAN": 20.0}}, {"charge": -2, "net_spin_μB": 1, "structure_in_HSE06": "One Nb lies on a 7-fold site of Hf, with 7 O at 2.08 to 2.33 Å. One Si lies 0.57 Å from a 7-fold site of Hf, with 5 O at 1.69 to 1.86 Å. Those two atoms are 3.25 Å apart.", "relaxation_is_a_rough_one_from_an_extended_curve_in": "HSE06, DD-r²SCAN, HISS and r²SCAN", "relaxation_energy_eV": {"HSE06": 0.72, "DD-r²SCAN": 0.78, "HISS": 0.82, "r²SCAN": 0.62}, "phonon_energy_meV": {"HSE06": 27, "DD-r²SCAN": 27, "HISS": 28, "r²SCAN": 25}, "Huang_Rhys_factor": {"HSE06": 20.0, "DD-r²SCAN": 22.0, "HISS": 23.0, "r²SCAN": 17.0}}], "electron_capture": {"reaction": "Nb_Hf–Si_Hf(-1) + e⁻ → Nb_Hf–Si_Hf(-2)", "centre": "repulsive", "energy_released_eV": {"HSE06": 0.27, "DD-r²SCAN": 0.53, "HISS": 0.27, "r²SCAN": 0.02}, "barrier_rests_on_an_extended_curve_in": "DD-r²SCAN and r²SCAN", "barrier_on_the_curves_eV": {"HSE06": 0.08, "DD-r²SCAN": 0.02}, "Marcus's_barrier_eV": {"HSE06": 0.09, "DD-r²SCAN": 0.03, "HISS": 0.12, "r²SCAN": 0.16}, "absorbed_light_that_frees_the_carrier_eV": {"HSE06": 1.17, "DD-r²SCAN": 1.5, "HISS": 1.29, "r²SCAN": 0.76}, "direct_multiphonon_cross_section_at_300_K_cm²": {"HSE06": 3e-17, "DD-r²SCAN": 2.9e-16, "HISS": 1.1e-17, "r²SCAN": 9.9e-19}, "its_range_among_the_hybrids_in_decades": 1.4, "in_HSE06": {"coupling_eV_per_u½Å": 0.06, "coupling_taken_at": "Nb_Hf–Si_Hf(-2)", "Sommerfeld_factor_at_300_K": 0.009, "coefficient_at_300_K_cm³_per_s": 2.8e-10, "cross_section_cm²": {"150 K": 3.3e-18, "450 K": 8.8e-17}, "its_activation_energy_near_300_K_eV": 0.08}}, "hole_capture": {"reaction": "Nb_Hf–Si_Hf(-2) + h⁺ → Nb_Hf–Si_Hf(-1)", "centre": "attractive", "energy_released_eV": {"HSE06": 5.45, "DD-r²SCAN": 6.05, "HISS": 6.31, "r²SCAN": 4.57}, "barrier_on_the_curves_eV": {"HSE06": "over 2.5", "DD-r²SCAN": "over 2.5", "HISS": "over 2.5", "r²SCAN": "over 2.5"}, "Marcus's_barrier_eV": {"HSE06": "over 2.5", "DD-r²SCAN": "over 2.5", "HISS": "over 2.5", "r²SCAN": "over 2.5"}, "emitted_light_eV": {"HSE06": 4.55, "DD-r²SCAN": 5.08, "HISS": 5.28, "r²SCAN": 3.82}, "its_width_at_0_K_eV": {"HSE06": 0.49, "DD-r²SCAN": 0.5, "HISS": 0.52, "r²SCAN": 0.47}, "doubts_on_the_cross_section": "In HSE06 the capture releases over three times its relaxation energy, where one vibration gives far too little, and other routes usually take over. An attractive centre often captures much faster through its hydrogen-like states.", "direct_multiphonon_cross_section_at_300_K_cm²": {"HSE06": "under 1e-24", "DD-r²SCAN": "under 1e-24", "HISS": "under 1e-24", "r²SCAN": "under 1e-24"}, "in_HSE06": {"coupling_eV_per_u½Å": 0.011, "coupling_taken_at": "Nb_Hf–Si_Hf(-2)", "Sommerfeld_factor_at_300_K": 30.0}}, "agreement_between_methods": {"the_level_lies": {"in the gap's upper half": "HSE06, DD-r²SCAN, HISS and r²SCAN"}, "the_lower_barrier_on_the_curves_is": {"the electron's": "HSE06, DD-r²SCAN, HISS and r²SCAN"}, "the_electron's_capture_is": {"not inverted": "HSE06, DD-r²SCAN, HISS and r²SCAN"}, "the_hole's_capture_is": {"inverted": "HSE06, DD-r²SCAN, HISS and r²SCAN"}, "range_of_λ_among_the_hybrids_as_percent_of_its_mean": 13}, "atoms_in_HSE06": {"orbital_that_takes_the_carrier": "By Löwdin's projections at x = 0.5 and one k-point, which can make like atoms differ, it has 45% on Nb1 (mostly d), 15% on Hf1 (mostly d) and 8% on Hf2 (mostly d), and 5% on the half of the atoms that is furthest from the defect.", "bonds_and_near_distances_that_change_most_Å_from_-1_to_-2": ["O7–Nb1 2.120 → 2.223", "O9–Nb1 2.217 → 2.294", "Hf1–O13 2.062 → 2.127", "Hf1–O14 2.157 → 2.221", "O5–Si1 1.850 → 1.792", "O12–Hf3 2.180 → 2.130"], "columns": "atom | place at x = 0, in Å from the defect's middle | move to x = 1, in Å | moments at x = 0 and 1, in μB | Bader charges likewise", "nearest_atoms": ["Nb1 | 1.40 0.24 -0.80 | -0.07 0.08 0.04 | 1.48 0.90 | 2.13 1.84", "Si1 | -1.40 -0.24 0.80 | -0.05 -0.03 0.03 | 0.02 0.00 | 3.25 3.23", "O1 | -1.97 -0.82 -0.68 | -0.04 -0.03 0.03 | 0.01 0.01 | -1.51 -1.52", "O2 | -2.78 0.82 0.96 | -0.07 -0.03 0.03 | 0.00 0.00 | -1.50 -1.50", "O3 | -2.11 -1.46 1.86 | -0.03 -0.02 0.02 | 0.00 0.00 | -1.52 -1.52", "O4 | 0.12 -1.22 0.45 | -0.02 -0.02 0.01 | 0.02 0.02 | -1.50 -1.49", "O5 | -0.35 1.18 0.23 | -0.09 -0.05 0.08 | 0.03 0.01 | -1.50 -1.52", "O6 | 2.23 0.92 1.00 | -0.02 -0.06 0.05 | 0.03 0.02 | -1.34 -1.34", "O7 | 3.19 -0.87 -0.58 | 0.03 0.04 -0.02 | 0.03 0.01 | -1.34 -1.34", "O8 | 2.70 1.73 -1.63 | 0.04 -0.01 -0.03 | 0.05 0.02 | -1.34 -1.34", "O9 | 0.84 -1.28 -2.32 | -0.01 0.01 -0.01 | 0.05 0.03 | -1.40 -1.41", "O10 | 0.32 1.28 -2.50 | -0.01 0.00 -0.05 | 0.03 0.02 | -1.41 -1.41", "O11 | -0.45 1.30 2.85 | 0.01 0.02 0.02 | 0.00 0.00 | -1.37 -1.37", "Hf1 | -0.71 2.77 -1.29 | 0.08 -0.06 0.04 | 0.05 -0.05 | 2.76 2.62", "Hf2 | 1.02 2.32 1.78 | -0.01 -0.01 -0.06 | 0.03 -0.03 | 2.76 2.69", "O12 | 0.41 3.77 0.32 | -0.01 0.07 0.03 | 0.01 -0.01 | -1.42 -1.43", "O13 | -1.89 4.31 -0.58 | 0.01 -0.01 0.01 | 0.00 0.00 | -1.36 -1.37", "O14 | -1.45 3.49 -3.18 | 0.02 -0.01 0.01 | 0.00 0.00 | -1.36 -1.36", "Hf3 | -1.13 4.97 1.28 | -0.01 0.00 0.01 | 0.00 0.00 | 2.77 2.76"]}, "curves_in_HSE06": {"columns": "x | Q in u½Å | the cell's energy in eV above its own minimum, of Nb_Hf–Si_Hf(-1) | of Nb_Hf–Si_Hf(-2). Brackets mark a point that the curve leaves out, as one charge's electrons are changing their state there or before it, and a dash one that wasn't obtained.", "points": ["-2.02 | -4.93 | 2.603 | –", "-1.49 | -3.65 | 1.405 | –", "-0.98 | -2.41 | 0.605 | –", "-0.48 | -1.17 | 0.142 | (0.687)", "0.00 | 0.00 | 0.000 | (0.407)", "0.25 | 0.61 | 0.038 | 0.249", "0.50 | 1.22 | 0.153 | 0.117", "0.75 | 1.84 | 0.343 | 0.031", "1.00 | 2.45 | 0.611 | 0.000", "1.54 | 3.77 | 1.463 | 0.158", "2.04 | 5.00 | 2.590 | 0.618", "2.54 | 6.22 | 4.048 | 1.411", "3.06 | 7.49 | 5.880 | 2.600"]}, "host_crystal": {"primitive_cell_Å": ["5.1136 0.0000 -0.0068", "0.0000 5.1816 0.0000", "-0.8647 0.0000 5.2237"], "supercell_matrix": [[-1, 2, -1], [1, 2, 1], [2, -1, -1]], "nearest_image_Å": 12.4, "means_over_directions_in_r²SCAN": {"optical_permittivity": 4.55, "static_permittivity": 17.6, "mean_longitudinal_optical_phonon_meV": 83}, "masses_of_one_band_and_valley_in_HSE06": {"electron": {"density_of_states": 1.6, "harmonic_mean": 1.3}, "hole": {"density_of_states": 3.1, "harmonic_mean": 2.7}}}, "notes_on_the_results": {"notes_with_values_in_HSE06_unless_they_name_another_method": ["This Nb_Hf–Si_Hf(-2) lies 0.56 eV above the lowest that was found at that charge, and so is metastable. The level between the two charges' lowest states is at 4.89 eV from the valence band's edge."]}, "run_times": ["HSE06 relaxation and search for lower electronic states in our DFT code, 4 runs (144 atoms): 33 to 89 s each on one H100.", "HSE06 in our DFT code: both charges' relaxations, the points of both curves, and the searches for lower electronic states (144 atoms): 302 s on one H100.", "HSE06 relaxation of the perfect supercell, and band edges in the primitive cell, in our DFT code (144 atoms): 19 s on one H200.", "HSE06 electron–phonon couplings with the band edges in our DFT code (144 atoms): 221 s on one H100.", "DD-r²SCAN in our DFT code: both charges' relaxations, the points of both curves, and the searches for lower electronic states (144 atoms): 411 s on one H100.", "DD-r²SCAN relaxation of the perfect supercell, and band edges in the primitive cell, in our DFT code (144 atoms): 17 s on one H200.", "HISS in our DFT code: both charges' relaxations, the points of both curves, and the searches for lower electronic states (144 atoms): 454 s on one H100.", "HISS relaxation of the perfect supercell, and band edges in the primitive cell, in our DFT code (144 atoms): 49 s on one H200.", "r²SCAN in our DFT code: both charges' relaxations, the points of both curves, and the searches for lower electronic states (144 atoms): 1,656 s on 32 vCPUs (Intel Xeon 6975P-C).", "r²SCAN relaxation of the perfect supercell, and band edges in the primitive cell, in our DFT code (144 atoms): 20 s on 32 vCPUs (AMD EPYC)."]}